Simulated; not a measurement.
{"formula": "Gd3Bi0.75Sb0.25O3", "space_group": "C2/m", "property": "random alloy", "of": {"alloy": "Gd3Bi1-xSbxO3", "x": 0.25}, "method": {"name": "r²SCAN on a special quasirandom cell of 112 atoms, at 0 K and without the entropy of mixing; the gap is HSE06's without spin–orbit coupling, from that cell's highest filled level to its lowest empty one", "program": "The DFT code, and icet 4.0 for the arrangement", "known_error": "We have no test on such alloys, and in our tests on seven alloys with a gap and no moments, whose interaction parameters were between 0 and 0.25 eV, those lay 0.03 eV from measured or fitted values on average, usually above."}, "notes": ["In our tests two codes' mixing energies differed by up to 1.3 meV per atom, which here would be 0.05 eV in the interaction parameter.", "r²SCAN can choose the wrong magnetic order for an end member, or give one to a crystal that really has none.", "Spin–orbit coupling is left out, which may narrow the gap.", "The cell holds only 4 Sb atoms, so it is a rough stand-in for a random alloy."], "structure": {"cell": {"a": 13.306, "b": 3.942, "c": 11.882, "beta": 118.6}, "sites": [["Gd", "4i", 0.1208, 0, 0.4409], ["Gd", "4i", 0.1291, 0, 0.9018], ["Gd", "4i", 0.3464, 0, 0.7947], [{"Bi": 0.75, "Sb": 0.25}, "4i", 0.3798, 0, 0.3193], ["O", "4i", 0.0627, 0, 0.196], ["O", "4i", 0.3104, 0, 0.591], ["O", "4i", 0.3384, 0, 0.987]], "relaxed_in": "r²SCAN", "starting_structure": "one between the relaxed Gd3BiO3 and Gd3SbO3, both begun in the structure of Gd3BiO3, which is a calculated one from the Materials Project"}, "values": {"band_gap_eV": null, "mixing_energy_meV_per_atom": 0.2, "interaction_parameter_eV_per_shared_site": 0.009, "formation_energy_eV_per_atom": -2.979, "net_spin_moment_μB_per_atom": 0.0, "mean_sizes_of_spin_moments_in_atomic_spheres_μB": {"Gd": 6.84}, "density_g_per_cm3": 8.58, "volume_Å3_per_atom": 19.54, "volume_above_vegards_law_percent": 0.0}, "ground_state": {"method": "r²SCAN", "program": "dft", "energy_above_hull_meV_per_atom": 9}, "notes_on_the_results": {"notes": ["Its gap in HSE06 has no value. The magnetic cell is over our size limit for HSE06, of about 1370 valence electrons.", "Among measured and predicted phases the hull is of Gd2O3 (Ia-3), GdBi (Fm-3m) and GdSb (Fm-3m), and lies 9 meV per atom below the end members in this structure, from which the mixing energy is taken.", "The cell's spins were started in the antiferromagnetic order that was found for Gd3BiO3. No other start was tried, so a lower state may exist, and a real alloy's spins may be disordered. The mixing energy is taken from each end member's own lowest state, which for Gd3SbO3 is antiferromagnetic.", "The structure is the supercell's average, in Gd3BiO3's symmetry, and the atoms lie up to 0.03 Å from its sites. A learned potential took the relaxation's first steps, and DFT finished it.", "The formation energy is relative to ferromagnetic hcp Gd, rhombohedral Bi, rhombohedral Sb and O₂ molecules."]}, "run_times": {"this_property": ["r²SCAN single point, 2 runs (14 atoms, spin-polarised): 21 s (36 k-points) and 62 s (160 k-points) on 4 vCPUs (Intel Xeon).", "r²SCAN single point, 44 runs (spin-polarised): from 8 s (14 atoms, 100 k-points, light settings) to 34 s (28 atoms, 80 k-points) on 16 vCPUs, summing to 12 min.", "r²SCAN relaxation (14 atoms, 160 k-points, spin-polarised, 7 steps): 8.9 min on 4 vCPUs (AMD EPYC 7R43).", "r²SCAN single point with band energies, 4 runs (28 atoms, spin-polarised): from 26 s (24 k-points, bands at 14 k-points) to 2.3 min (80 k-points, bands at 145 k-points) on 16 vCPUs (AMD EPYC), summing to 4.5 min.", "r²SCAN+SOC single point with band energies (28 atoms, 24 k-points, bands at 14 k-points): 18 min on 16 vCPUs (AMD EPYC).", "The learned potential PET-OMat, first guess at the structure, which DFT may not use (14 atoms): 9 s on 4 vCPUs (AMD EPYC).", "r²SCAN single point (14 atoms, 36 k-points, spin-polarised): 25 s on 4 vCPUs (Intel Xeon).", "r²SCAN single point, 46 runs (spin-polarised): from 7 s (14 atoms, 80 k-points, light settings) to 24 min (112 atoms, 3×3×3 k-mesh) on 16 vCPUs, summing to 42 min.", "r²SCAN relaxation, 2 runs (spin-polarised, 5 steps): 25 s (14 atoms, 80 k-points) and 8.4 min (112 atoms, 8 k-points) on 16 vCPUs (Intel Xeon).", "r²SCAN single point with band energies, 5 runs (spin-polarised): from 55 s (28 atoms, 80 k-points, bands at 15 k-points) to 42 min (112 atoms, 3×3×3 k-mesh, bands at 38 k-points) on 16 vCPUs, summing to 78 min.", "The learned potential PET-OMat, relaxations of the shaken end members, with the choice of their supercell (112 atoms): 47 s on 4 vCPUs (AMD EPYC).", "icet and the learned potential PET-OMat, search for a special quasirandom structure, and its relaxation to start DFT from (112 atoms): 50 s on 4 vCPUs (AMD EPYC).", "Together these used 44 vCPU-hours.", "Of these, the runs added for a random alloy's supercell (methods run: r²SCAN, a learned potential) used 39 vCPU-hours.", "A calculation may also rest on runs that weren't added for it.", "Its runs, timed or not, include those on its pure end members."]}}